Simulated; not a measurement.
{"formula": "Sr6GeO8", "space_group": "Fm-3m", "property": "Seebeck coefficient against doping and temperature", "of": {"carriers": "holes"}, "method": {"name": "Boltzmann equation at a constant relaxation time, on HSE06's bands with spin–orbit coupling, as our own script fitted them to its levels and r²SCAN's", "program": "The DFT code and BoltzTraP2 26.3.1", "known_error": "In our only tests with gaps over 1 eV in r²SCAN, on three oxides and TiCoSb, whose gaps reach 2.2 eV, it fell short of all 14 measured coefficients, typically by a third."}, "notes": ["BoltzTraP2 interpolated the bands from 69 k-points that symmetry leaves distinct, and misses further points near the edges by about 2 meV.", "Each mass is that of one parabolic band with as many holes and the same conductivity or Seebeck coefficient.", "While one sign of carrier conducts, the coefficient depends on how the relaxation time changes with energy, and not on its length. The second set of values has scattering in proportion to the density of states, which in doped crystals missed measurements by more, nearly always falling short, and sometimes had the wrong sign.", "Doping only moves the Fermi level in the static crystal's bands, which is crude at 10²¹ per cm³. Phonon drag and polarons are left out, and whether the crystal can be so doped or so heated isn't calculated.", "The remaining notes are on the crystal's structure and ground state.", "The gap in r²SCAN is typically 20 to 30% too narrow, by our tests."], "caution": "Some of these results are doubtful; see the notes after them.", "values": {"net_doping_per_cm3": [1e+18, 1e+19, 1e+20, 1e+21], "seebeck_coefficient_microvolt_per_K": {"300 K": [714, 516, 318, 123], "600 K": [772, 573, 375, 178], "900 K": [808, 610, 412, 214]}, "seebeck_coefficient_with_scattering_by_density_of_states_microvolt_per_K": {"300 K": [697, 499, 302, 108], "600 K": [747, 548, 350, 149], "900 K": [779, 581, 382, 182]}, "conductivity_over_relaxation_time_1e18_per_ohm_m_s": {"300 K": [0.02, 0.2, 2.0, 18], "600 K": [0.016, 0.16, 1.6, 14], "900 K": [0.012, 0.12, 1.1, 11]}, "fermi_level_below_the_valence_band_top_eV": {"300 K": [-0.16, -0.1, -0.04, 0.04], "600 K": [-0.37, -0.25, -0.13, 0.01], "900 K": [-0.6, -0.42, -0.24, -0.05]}, "conductivity_mass_in_electron_masses": {"300 K": [1.4, 1.4, 1.4, 1.5], "600 K": [1.8, 1.8, 1.8, 1.9], "900 K": [2.4, 2.4, 2.5, 2.7]}, "seebeck_mass_in_electron_masses": {"300 K": [5.5, 5.5, 5.4, 4.7], "600 K": [4.3, 4.3, 4.3, 3.9], "900 K": [3.8, 3.8, 3.8, 3.6]}, "highest_power_factor_over_relaxation_time_1e10_W_per_m_K2_s": {"300 K": 31, "600 K": 46, "900 K": 49}, "doping_at_that_power_factor_per_cm3": {"300 K": 5e+20, "600 K": 9e+20, "900 K": 1e+21}, "seebeck_coefficient_at_that_power_factor_microvolt_per_K": {"300 K": 174, "600 K": 187, "900 K": 214}, "gap_of_these_bands_eV": 3.17}, "structure": {"cell": {"a": 10.017}, "sites": [["Sr", "24d", 0, 0.25, 0.25], ["Ge", "4a", 0, 0, 0], ["O", "8c", 0.25, 0.25, 0.25], ["O", "24e", 0.1994, 0, 0]], "relaxed_in": "r²SCAN", "starting_structure": "a guess, made by putting other elements into a structure that a learned potential had relaxed, and scaling its cell"}, "ground_state": {"method": "r²SCAN", "program": "dft", "energy_above_hull_meV_per_atom": 143, "magnetic_order": "none"}, "notes_on_the_results": {"notes": ["The bands are r²SCAN's, corrected by a fit to HSE06's own levels at 45 k-points. Near the edges the fit misses a point that is left out of it by about 8 meV, on average.", "The bands have a gap of 3.17 eV, against a gap of 2.08 eV in r²SCAN with spin–orbit coupling.", "Within 0.3 eV of their top, the valence bands have maxima at X (one valley), at X (3 valleys), at Γ (one valley, shared by 2 bands, 0.15 eV lower), at Γ (one valley, shared by 2 bands, 0.21 eV lower) and further off at other points. Valleys with a barrier of under 15 meV between them count as one.", "The highest power factor is sought among the dopings of 10¹⁷ to 10²¹ per cm³ that give the coefficient the carriers' own sign, and leave the Fermi level within 0.5 eV of the gap. At 900 K it is still rising at one of those limits."]}, "run_times": {"this_property": ["r²SCAN+SOC single point with band energies, 5 runs (15 atoms, 4×4×4 k-mesh): from 8 s (bands at 3 k-points) to 34 s (bands at 80 k-points) on 16 vCPUs (AMD EPYC), summing to 72 s.", "Gaussian-process model of a hybrid's correction to the bands, 4 runs: 1 to 2 s each on 4 vCPUs (AMD EPYC), summing to 6 s.", "HSE06+SOC single point with band energies, 3 runs (15 atoms, 16 k-points, light settings): from 62 s (bands at 12 k-points) to 1.9 min (bands at 18 k-points) on 16 vCPUs (AMD EPYC), summing to 4.2 min.", "BoltzTraP2, band interpolation and Boltzmann transport (15 atoms, 16 bands, 69 irreducible k-points): 7 s on 4 vCPUs (AMD EPYC).", "BoltzTraP2, band interpolation and search for valleys (15 atoms, 16 bands, 69 irreducible k-points): 2 s on 4 vCPUs (AMD EPYC).", "Together these used 87 vCPU-minutes."]}}